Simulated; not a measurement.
{"formula": "Ni2NbGa", "space_group": "P6_3/mmc", "property": "optical response and colour of a metal", "method": {"name": "r²SCAN", "program": "dft", "known_error": "In our tests on 21 metals, its reflectance near 633 nm missed the measured one by 4 percentage points in the median, but by 19 to 28 in copper, TiN and AuAl₂, and in an earlier test by 38 in VN."}, "notes": ["The spectrum is that of independent particles, without local fields or spin–orbit coupling. The free electrons' damping isn't calculated, but taken as 0.1 eV. The transitions between bands are smeared by 0.1 eV, and their lifetimes, which would smooth peaks and dips, are left out.", "A reflectance is a flat surface's at normal incidence, and the colour is that of its mirror reflection in daylight. They and ε are means over polarisations. The film is free-standing and has that mean ε, and the sunlight is AM1.5G. The sphere is far smaller than the wavelength, and a value for a range is a mean over photon energy.", "These are the figures of the magnetic order that is given, and can change much with that order. The plasma energy and colour can be far off if the moments are false.", "The lowest plasmon is taken as the first energy at which ε₁ rises through zero with an ε₂ under 2, or under 5 if that zero is sharp. The strongest peak of energy loss can lie far higher. Over 8 eV ε₁ often grazes zero, so the plasmon can be many eV wide, and another zero could have counted. Its energy hasn't been tested against measurement."], "caution": "The crystal's structure or ground state is in some doubt; see the notes after the results.", "structure": {"cell": {"a": 4.011, "c": 7.677}, "sites": [["Ni", "4f", "1/3", "2/3", 0.587], ["Nb", "2c", "1/3", "2/3", 0.25], ["Ga", "2a", 0, 0, 0]], "relaxed_in": "r²SCAN", "starting_structure": "a calculated one from the Alexandria database"}, "values": {"unscreened_plasma_energy_of_free_electrons_eV": 2.56, "least_unscreened_plasma_energy_over_polarisations_eV": 2.01, "polarisation_of_plasmon_and_onset": "across c", "lowest_plasmon_eV": 15.65, "interband_onset_eV": null, "reflectance_percent": {"450 nm": 55, "550 nm": 60, "633 nm": 58, "650 nm": 57}, "permittivity_at_633_nm": {"ε1": 25, "ε2": 34}, "interband_ε2": {"0.5 eV": 20, "0.75 eV": 23, "1 eV": 35, "1.25 eV": 16, "1.5 eV": 15, "2 eV": 36, "3 eV": 25, "5 eV": 8.8}, "colour_CIELAB": {"L*": 81, "a*": -1, "b*": 3, "C*": 4}, "sunlight_absorbed_by_an_opaque_piece_percent": 46, "daylight_through_a_10_nm_film_percent": 12, "width_of_hyperbolic_range_eV": 0.0, "absorption_of_a_small_sphere_in_water_um2_per_um3": {"400 to 700 nm": 8.2, "700 to 1350 nm": 3.2}, "mean_interband_ε2_from_800_to_2500_nm": 23}, "ground_state": {"method": "r²SCAN", "program": "dft", "energy_above_hull_meV_per_atom": 0, "magnetic_order": "ferromagnetic", "kind_of_order_is_decided_in_this_method": false}, "notes_on_the_results": {"notes": ["The free electrons' plasma energy is 2.56 eV (2.8 across c and 2.0 along c). The plasmon is given for light polarised across c, where the crystal conducts best. That polarisation's ε₁ first rises through zero at 0.41 eV, but with an ε₂ of 29 that is too damped to count as a plasmon. The lowest zero that is sharp, or has little loss, is the plasmon at 15.65 eV. By axis, the lowest plasmons are: none under 8 eV (a zero at 0.41 eV is too damped) across c and 7.64 eV (a zero at 0.29 eV is too damped) along c.", "Up to 8 eV, the mean ε₂ of the transitions between bands has local peaks of 36 at 1.0 eV and 38 at 2.1 eV. For light polarised across c, the ε₂ of the transitions between bands is already over 1 at 0.3 eV, the lowest energy that is looked at, so no onset is given. A clear window, in which it stays under 1 just above the plasmon, is looked for only where the plasmon lies under 5 eV.", "Between 0.5 and 5 eV, a small sphere of it in water absorbs with its most prominent peak at 1.22 eV, where its cross-section for each volume is 4.8 μm² per μm³ and ε is 7.7 + 18i for the polarisation that absorbs most. By 5 eV that cross-section has risen further, to 60. The sphere's plasmon needs ε₁ near −3.5 and a small ε₂.", "From 7.64 eV to 8 eV, the highest that is looked at, ε₁ is negative for one polarisation and positive for another, and that is the widest of several such stretches. But to count as hyperbolic it has to be larger in size than ε₂ in both, and no such range is 0.05 eV wide. Within that stretch it comes nearest at 7.99 eV, where ε is −1.1 + 6.2i across c and 1.1 + 4.5i along c.", "The remaining notes are on the crystal's structure and ground state.", "The magnetic order is undecided, since the lowest states are too close to rank with confidence. DFT often gives a metal weak moments that the real one lacks, so this one's may not be real."]}, "run_times": {"this_property": ["r²SCAN single point with independent-particle optics (8 atoms, 1,008 k-points, 127 bands, k·p interpolation between the k-points, spin-polarised): 2.5 min on 4 vCPUs (AMD EPYC)."]}}